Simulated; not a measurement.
{"defect": "one of the stack's own Si–Si bonds", "passivant": "2 H", "place": "1.6 Å into the Si₀.₅Ge₀.₅ from interface 1, strained Si₀.₅Ge₀.₅(001) under SiO₂", "stack": "SiO₂ on strained Si₀.₅Ge₀.₅(001)", "series": ["the passivants of one bond (at Si89–Si104, one of the stack's own Si–Si bonds) in a stack of SiO₂ on strained Si₀.₅Ge₀.₅(001), by the passivant"], "model": "The clean cell has 208 atoms and is 10.9 × 10.9 Å in the plane. It repeats 18 Å of Si₀.₅Ge₀.₅ and 12 Å of amorphous SiO₂, with no vacuum. In the plane the Si₀.₅Ge₀.₅ has r²SCAN's lattice constant of Si (a = 5.444 Å). The alloy is ordered, but its atoms that bond to the film's anions are all Si, and so are those that bear H. Its band edges are those of a 16-atom cell, which in r²SCAN lay within 0.06 eV (about 10% of the gap) of the mean of six random 64-atom ones. The film is one small, fully bonded network of about 2.2 g/cm³, which stands in for the glass. The channel's atoms with one, two and three bonds to O number 2, 5 and 2 at interface 1, and 2, 5 and 0 at interface 2. The cell has the bonds of a model of SiO₂ on Si(001). That is one of 48 networks that were annealed by switching bonds under a model of springs, with six H atoms on chosen sorts of site. The learned potential PET-MAD relaxed the lowest, and r²SCAN chose among eight for a low energy, a clean gap, a small field in the channel and a usual density. The cell was aged until 47 anneals and pushes with PET-MAD proposed nothing that r²SCAN put 0.01 eV lower. r²SCAN then relaxed its atoms and its period. A real interface has many local structures, and this is only one. The disorder of so small a cell leaves a built-in field of about 0.5 V/nm in the film, in HSE06, which shifts its levels with depth.", "method": "Plane-wave PAW DFT in our DFT code, with waves that fade out about a cutoff of 510 eV and end at 561, the one k-point (¼, ¼, ¼) and 0.01 eV of Gaussian smearing. The meta-GGA r²SCAN and the screened hybrid HSE06 each relaxed all the atoms, at a fixed lattice. The learned potential PET-MAD, which knows no charge, relaxed 44 starts of the bare defect and 100 with the passivant, and proposed their forms. Rough neutral single points, and then the relaxed states' orbitals, suggested which charges could be stable with the Fermi level between about -1.6 and 2.5 eV on HSE06's scale below. No charge past ±4 was tried, nor past ±2 in a cell that differs from the clean one only by an O atom or an added H. r²SCAN relaxed the likeliest forms, and any that were built by rule, with the charge +3, +2, +1 or 0 when bare and +3, +2, +1 or 0 with the passivant. In each charge that the bare defect or the passivated one held, it also relaxed any new form among the lowest two that another learned potential found from those forms and 32 or more distortions. For the bare and the passivated defect that search had two rounds, whose starts and forms are counted together, repeats included. The second had more and other distortions, and handed up to twice as many forms to r²SCAN. HSE06 relaxed the lowest of them, and further starts. Each charge's lowest state was then solved again with a free spin and a search for lower electronic states. A charge counts only if it stays at the defect, and its periodic images are removed by this study's own solution of Komsa and Pasquarello's model for layered dielectrics. The single points are only of the charges that HSE06 holds. So small a cell can't show a shallow level. A layer's band edges are calculated apart, in the same functional on a k-mesh, and lined up by the potential at its inner atoms. They are the bulk material's, and lack a thin layer's confinement, though a monolayer's are those of the lone sheet. A crystal's have r²SCAN's shift from spin–orbit coupling, which nothing else has, and a glass's lie in the tails of its bands. No energy has vibrations or temperature.", "known_errors": "Against 10 measured activation energies of H₂'s reaction with dangling bonds and of the H's loss, with zero-point terms, HSE06 was 0.35 eV off on average (16% of their size). That missed our marks, but beat predicting no change between like cases. The others' mean misses were: HISS 0.36 eV (17%), r²SCAN 0.39 eV (18%). At the Si and Ge of a channel, its barriers counted from H₂ in the gas were on average 0.33 eV too low (21%), and its energies to free an H atom 0.48 eV too high (18%). Some of the measured barriers count from H₂ dissolved in the oxide, which could move that first error by 0.1 eV (6%) either way. Those are all in Si, SiGe, SiC or SiO₂, and no other material's, passivant's or step's energy was checked. r²SCAN's anharmonic X–H stretches were on average 2.6% from 12 measured ones, some of them on free surfaces. That failed our check, as it did no better between like cases than predicting no change. Against 10 measured levels of dangling bonds at Si and SiC under SiO₂, HSE06 was 0.58 eV off on average (28% of the gap). That failed our check, as it did no better between like cases than predicting no change. On Si its +1/0 levels were on average 0.31 eV too low (28%), and its 0/−1 levels 0.13 eV too high (12%). On SiC those of a C adatom over a second-layer C, which may not be the measured centre, were 2.01 eV too high (62%). Against 46 measured levels of main-group defects in bulk crystals, placed in the middle of such stacks' channels, HSE06 gave a value for 43, and was 0.13 eV off on average (7% of the gap). That missed our marks, but beat predicting no change between like cases. Against 24 measured levels of transition metals placed likewise, HSE06 was 0.18 eV off on average (13% of the gap). That passed our check. Against 9 measured levels in insulators, which are less surely assigned, HSE06 gave a value for 7, and was 0.54 eV off on average (8% of the insulator's calculated gap), mostly too low. That missed our marks, but beat predicting no change between like cases. Against 36 measured valence offsets at insulators, HSE06 was 0.73 eV off on average (36% of their size), mostly too low. That missed our marks, but beat predicting no change between like cases. HSE06's isotropic hyperfine couplings were a median of 22% from 9 measured ones. That missed our marks, but beat predicting no change between like cases. This stack's HSE06 barrier for electrons from Si₀.₅Ge₀.₅ into amorphous SiO₂, as a mean over its interfaces, is 0.70 eV (23%) under one laboratory's measurement. A 4×4 k-mesh moved r²SCAN's formation energies of seven defects by up to 0.03 eV (about 1%) in a stack on Si that is 12 Å wide, and a Si vacancy's by 0.18 eV (about 5%) in one of 11 Å. The search for forms had one round unless the method says two, and it can miss a lower one, above all in a glass. After one round, a harder search put some charge over 0.1 eV lower in r²SCAN in 18 of 70 random defects, by 0.55 eV on average (19% of those formation energies) and up to 1.3. After two, a third round did so in 8 of 50 others, by 0.47 eV on average (23% of those formation energies) and up to 1.0. A state with fewer than two unpaired electrons had our DFT code's light search for lower electronic states, and its standard one lowered none of 180 such states. In 139 defects, VASP's r²SCAN levels on the same structures differed by 0.02 eV on average (0.8% of the first layer's HSE06 gap). In 73 cases drawn at random, a wider search from another seed found a passivated form over 0.1 eV lower in r²SCAN for 21, by up to 3.44 eV (74% of its binding energy). In 69 cases, VASP's r²SCAN binding energy on the same structures differed by 0.03 eV on average (0.5%).", "notes": ["In HSE06's charge +2 the passivant has left the defect's own atoms, and bonds to O108 and O144.", "In HSE06's charge +1 the passivant has left the defect's own atoms, and bonds to O108 and O144.", "In HSE06's charge +1 the named bond is still whole, and another has broken.", "The lone interstitial: In HSE06's charge +1 it brings the new bonds Si55–H209 and Ge61–H209. In HSE06's charge −1 it brings the new bond Si55–H209.", "At a level outside the gap of Si₀.₅Ge₀.₅, one of the two charges would in time give its carrier to those bands. It stays at the defect here, since this thin cell's gap is wider or its own atoms hold it.", "With the passivant: In HSE06 these atoms have left their sites in the clean stack, by up to 1.6 Å: in charge 0, Si104. The energies and levels of such a charge include that rearrangement.", "With the passivant: In HSE06's charge +1 the defect's rebonding has left Si90 short of a bond, about 4 Å away and 2.4 Å into the Si₀.₅Ge₀.₅ from interface 1, strained Si₀.₅Ge₀.₅(001) under SiO₂. In charge +1 an unpaired electron is centred there. A carrier on such an atom counts as staying at the defect, but the place given and the model of the images don't follow it there. ", "With the passivant: In charge +2 it lies 0.6 Å into the Si₀.₅Ge₀.₅ from interface 1, strained Si₀.₅Ge₀.₅(001) under SiO₂.", "With the passivant: In charge +1 it lies 0.4 Å into the Si₀.₅Ge₀.₅ from interface 1, strained Si₀.₅Ge₀.₅(001) under SiO₂.", "With the passivant: In charge 0 it lies 0.6 Å into the Si₀.₅Ge₀.₅ from interface 1, strained Si₀.₅Ge₀.₅(001) under SiO₂."], "conventions": "Edges, levels and orbitals count from each functional's own valence edge of Si₀.₅Ge₀.₅, where that layer comes nearest to the bare defect, though a lone interstitial inside that layer counts from the edge at its own place. A built-in field makes that edge vary with depth, which moves any energy that changes the charge. A binding energy is what it takes to remove the passivant, and a reaction energy is negative where passivation gives energy off. An energy at an edge or at mid-gap has the Fermi level there in Si₀.₅Ge₀.₅, and each defect in its lowest held charge. Atoms keep their numbers in the clean stack, added ones follow those, and z runs across the layers. Each near atom is at its periodic image nearest the defect, so a bond may cross the cell's edge. An IAO charge is an atom's charge in our DFT code's intrinsic atomic orbitals.", "band_edges_eV": {"HSE06": {"Si₀.₅Ge₀.₅": {"valence": 0.0, "conduction": 0.74}, "amorphous SiO₂": {"valence": -3.99, "conduction": 3.48}}, "HISS": {"Si₀.₅Ge₀.₅": {"valence": 0.0, "conduction": 0.98}, "amorphous SiO₂": {"valence": -4.53, "conduction": 4.01}}, "TASK": {"Si₀.₅Ge₀.₅": {"valence": 0.0, "conduction": 0.72}, "amorphous SiO₂": {"valence": -3.8, "conduction": 4.7}}, "r²SCAN": {"Si₀.₅Ge₀.₅": {"valence": 0.0, "conduction": 0.42}, "amorphous SiO₂": {"valence": -3.37, "conduction": 2.99}}, "G₀W₀ from HSE06, in the bulk crystal, on HSE06's scale, with no like correction to the defect's levels": {"known_error": "G₀W₀'s edges aren't shown to be better than the hybrids'. It has no vertex terms or vibrations, its gap of Si is 1.41 eV, or 26% over the 1.12 measured at room temperature, and a start from r²SCAN made seven crystals' gaps 6 to 15% narrower.", "Si₀.₅Ge₀.₅": {"valence": -0.55, "conduction": 0.43}}}, "binding_energy_eV": {"against 2 free H atoms": {"with both in charge +1": {"HSE06": 3.93, "HISS": 3.93, "r²SCAN": 3.96}, "with both in charge 0": {"HSE06": 4.34, "HISS": 4.51, "r²SCAN": 4.54}, "at the valence edge": {"HSE06": 4.34, "HISS": 4.51, "r²SCAN": 4.54}, "at mid-gap": {"HSE06": 4.34, "HISS": 4.51, "r²SCAN": 4.54}, "at the conduction edge": {"HSE06": 4.34, "HISS": 4.51, "r²SCAN": 4.54}}, "against 2 separate atoms of interstitial H, as found at one place 8.4 Å into the Si₀.₅Ge₀.₅": {"at the valence edge, where HSE06 gives that the charge +1": {"HSE06": 2.46, "r²SCAN": 2.85}, "at mid-gap, where HSE06 gives that the charge −1": {"HSE06": 2.66, "r²SCAN": 2.6}, "at the conduction edge, where HSE06 gives that the charge −1": {"HSE06": 1.92, "r²SCAN": 2.18}}}, "reaction_energy_at_mid-gap_eV": {"exchanging atoms with H₂ molecules": {"HSE06": 0.19, "HISS": 0.01, "r²SCAN": 0.12}}, "effect on the gap of Si₀.₅Ge₀.₅": {"bare, it is neutral across the gap; with the passivant, it is neutral across the gap": ["HSE06", "HISS", "TASK", "r²SCAN"]}, "lowest_held_charges_as_the_Fermi_level_rises_through_that_gap": {"bare": {"HSE06": ["0"], "HISS": ["0"], "TASK": ["0"], "r²SCAN": ["0"]}, "passivated": {"HSE06": ["0"], "HISS": ["0"], "TASK": ["0"], "r²SCAN": ["0"]}}, "charge_transition_levels_eV": {"bare": {"+1/0": {"HSE06": -1.39, "HISS": -1.3, "TASK": -1.94, "r²SCAN": -1.56}}, "passivated": {"+2/+1, which are never the lowest together in HSE06": {"r²SCAN": -0.7}, "+2/0": {"HSE06": -1.12, "HISS": -1.12, "TASK": -1.74, "r²SCAN": -1.42}, "+1/0, which are never the lowest together in HSE06": {"HSE06": -1.79, "HISS": -1.88, "TASK": -2.7, "r²SCAN": -2.14}}}, "agreement_of_the_functionals": {"spread_of_the_binding_energy_at_mid-gap": "0.20 eV, or 5% of HSE06's binding energy", "all_give_the_reaction_with_the_elements_one_sign": true}, "bare_at_mid-gap_in_HSE06": [{"charge": "0", "net_spin_moment_mu_B": 0, "atoms": [{"atom": "Si89", "bonds_angstrom": {"O107": 1.636, "Si83": 2.307, "Si104": 2.331, "Ge86": 2.37}, "bond_angles_degrees": [102.7, 103.2, 104.9, 110.4, 112.5, 121.8], "iao_charge": 0.49, "iao_charge_in_the_clean_stack": 0.49}, {"atom": "Si104", "bonds_angstrom": {"O196": 1.64, "O144": 1.65, "Si96": 2.306, "Si89": 2.331}, "bond_angles_degrees": [104.4, 107.4, 107.4, 108.0, 109.8, 119.7], "iao_charge": 1.02, "iao_charge_in_the_clean_stack": 1.02}], "distances_across_the_defect_angstrom": {"Si89–Si104": 2.33}, "largest_move_of_a_host_atom_angstrom": {"within 5 Å": 0.01, "beyond": 0.01}, "included_correction_for_periodic_images_eV": 0.0}], "passivated_in_HSE06": [{"charge": "+2", "net_spin_moment_mu_B": 0, "atoms": [{"atom": "H209", "bonds_angstrom": {"O144": 0.98}, "iao_charge": 0.43}, {"atom": "H210", "bonds_angstrom": {"O108": 0.968}, "iao_charge": 0.44}, {"atom": "Si89", "bonds_angstrom": {"O107": 1.653, "Si83": 2.308, "Si104": 2.34, "Ge86": 2.363}, "bond_angles_degrees": [102.8, 105.8, 105.9, 111.4, 112.9, 117.2], "iao_charge": 0.49, "iao_charge_in_the_clean_stack": 0.49}, {"atom": "Si104", "bonds_angstrom": {"O196": 1.628, "O144": 1.825, "Si96": 2.304, "Si89": 2.34}, "bond_angles_degrees": [99.7, 106.9, 107.1, 108.5, 109.6, 124.0], "iao_charge": 0.93, "iao_charge_in_the_clean_stack": 1.02}], "distances_across_the_defect_angstrom": {"Si89–Si104": 2.34}, "new_bonds_angstrom": {"O108–H210": 0.97, "O144–H209": 0.98}, "largest_move_of_a_host_atom_angstrom": {"within 5 Å": 0.19, "beyond": 0.12}, "included_correction_for_periodic_images_eV": 0.26}, {"charge": "+1", "net_spin_moment_mu_B": 1, "atoms": [{"atom": "H209", "bonds_angstrom": {"O144": 1.008}, "iao_charge": 0.4}, {"atom": "H210", "bonds_angstrom": {"O108": 0.962}, "iao_charge": 0.4}, {"atom": "Si89", "bonds_angstrom": {"O107": 1.648, "Si83": 2.316, "Si104": 2.346, "Ge86": 2.382}, "bond_angles_degrees": [103.5, 108.1, 108.5, 110.1, 111.1, 115.2], "iao_charge": 0.51, "iao_charge_in_the_clean_stack": 0.49}, {"atom": "Si104", "bonds_angstrom": {"O196": 1.63, "O144": 1.81, "Si96": 2.297, "Si89": 2.346}, "bond_angles_degrees": [100.6, 101.0, 108.5, 111.5, 114.3, 119.7], "iao_charge": 0.93, "iao_charge_in_the_clean_stack": 1.02}, {"atom": "Si90", "bonds_angstrom": {"Si81": 2.3, "Si98": 2.324, "Ge82": 2.347}, "bond_angles_degrees": [108.8, 111.8, 118.8], "iao_charge": -0.07, "iao_charge_in_the_clean_stack": 0.49}, {"atom": "O108", "bonds_angstrom": {"H210": 0.962, "Si97": 1.613}, "bond_angles_degrees": [128.2], "iao_charge": -0.83, "iao_charge_in_the_clean_stack": -0.89}], "distances_across_the_defect_angstrom": {"Si89–Si104": 2.35}, "new_bonds_angstrom": {"O108–H210": 0.96, "O144–H209": 1.01}, "broken_bonds_angstrom": {"Si90–O108": 3.05}, "largest_move_of_a_host_atom_angstrom": {"within 5 Å": 1.08, "beyond": 0.29}, "hirshfeld_spins": {"Si90": 0.5}, "hyperfine_couplings_MHz": [{"atom": "Si90", "isotope": "Si-29", "isotropic": -232.1, "principal_values": [-372.1, -162.8, -161.5]}, {"atom": "Si76", "isotope": "Si-29", "isotropic": -40.8, "principal_values": [-48.4, -37.8, -36.2]}, {"atom": "O107", "isotope": "O-17", "isotropic": -30.4, "principal_values": [-41.8, -24.7, -24.6]}, {"atom": "Si98", "isotope": "Si-29", "isotropic": 25.4, "principal_values": [20.5, 26.8, 28.8]}], "included_correction_for_periodic_images_eV": 0.08}, {"charge": "0", "net_spin_moment_mu_B": 0, "atoms": [{"atom": "H209", "bonds_angstrom": {"Si104": 1.453}, "iao_charge": -0.19}, {"atom": "H210", "bonds_angstrom": {"Si89": 1.488}, "iao_charge": -0.14}, {"atom": "Si89", "bonds_angstrom": {"H210": 1.488, "O107": 1.62, "Si83": 2.29, "Ge86": 2.344}, "bond_angles_degrees": [104.4, 107.3, 109.9, 110.8, 111.8, 112.6], "iao_charge": 0.72, "iao_charge_in_the_clean_stack": 0.49}, {"atom": "Si104", "bonds_angstrom": {"H209": 1.453, "O144": 1.641, "O196": 1.648, "Ge103": 2.331}, "bond_angles_degrees": [102.4, 106.0, 106.1, 109.5, 115.5, 116.8], "iao_charge": 1.18, "iao_charge_in_the_clean_stack": 1.02}, {"atom": "Ge95", "bonds_angstrom": {"Si85": 2.369, "Si98": 2.388, "Ge84": 2.411, "Si96": 2.43}, "bond_angles_degrees": [94.4, 102.6, 103.4, 108.1, 112.8, 134.6], "iao_charge": -0.19, "iao_charge_in_the_clean_stack": -0.16}, {"atom": "Ge103", "bonds_angstrom": {"Si104": 2.331, "Si105": 2.347, "Si96": 2.38, "Si125": 2.4}, "bond_angles_degrees": [97.5, 100.6, 106.0, 111.4, 116.8, 120.1], "iao_charge": -0.39, "iao_charge_in_the_clean_stack": -0.24}, {"atom": "Si96", "bonds_angstrom": {"Ge103": 2.38, "Si87": 2.396, "Ge95": 2.43, "Ge88": 2.441}, "bond_angles_degrees": [96.6, 105.5, 106.7, 109.5, 111.1, 126.4], "iao_charge": 0.08, "iao_charge_in_the_clean_stack": -0.06}], "distances_across_the_defect_angstrom": {"Si89–Si104": 3.87}, "new_bonds_angstrom": {"Si89–H210": 1.49, "Ge95–Si96": 2.43, "Ge103–Si104": 2.33, "Si104–H209": 1.45}, "broken_bonds_angstrom": {"Si89–Si104": 3.87, "Ge95–Ge103": 3.59, "Si96–Si104": 3.76}, "largest_move_of_a_host_atom_angstrom": {"within 5 Å": 1.62, "beyond": 0.41}, "included_correction_for_periodic_images_eV": 0.0, "near_atoms_angstrom": {"Si104": [-0.29, 1.09], "O144": [-1.01, 1.07, 0.21], "O196": [0.74, -0.93, 1.01], "H210": [0.41, -0.43, -1.57], "Si89": [1.36, 0.63, -2.0], "O107": [2.04, 1.38, -0.73], "H209": [-0.99, 0.09, 2.48], "Ge103": [-2.13, -2.12, 0.57], "Si101": [-2.11, 2.19, -0.3], "Si131": [1.36, -2.21, 1.82], "Si97": [2.15, 2.81, 0.0], "Si96": [-1.89, -2.46, -1.78], "Ge86": [0.15, 2.17, -3.28], "Si87": [-2.6, -0.53, -3.0], "O173": [-0.05, 2.24, 3.42], "O174": [-3.72, 0.15, 2.11], "Si83": [2.94, -0.49, -3.22], "Ge88": [0.1, -3.27, -2.93], "Si125": [-1.28, -3.75, 2.11], "Si105": [-4.16, -1.22, 1.31], "Si134": [1.59, -0.39, 4.28], "O179": [0.02, -0.12, 4.58], "Si122": [-0.8, 1.28, 4.5], "O169": [-2.35, 1.01, 4.2], "Si135": [-3.82, 0.62, 3.66], "Ge95": [-3.57, -4.2, -1.98], "Si85": [-2.45, 4.98, -3.17], "Ge84": [-5.3, -3.13, -3.28], "Si98": [-5.1, -5.24, -0.46]}}], "hydrogen's_vibrations_in_r²SCAN": {"charge": "0", "stretches_with_only_that_bond's_atoms_moving_per_cm": [{"bond": "Si89–H210", "length_angstrom": 1.488, "with_H": {"harmonic": 2165, "anharmonic_fundamental": 2088}, "with_D": {"harmonic": 1558, "anharmonic_fundamental": 1518}}], "harmonic_modes_of_its_H_with_all_other_atoms_held_per_cm": [654, 755, 806, 837, 2132, 2398], "their_zero_point_energy_eV": {"H": 0.47, "D": 0.333}}, "higher_forms_with_the_passivant": {"charge +2": {"r²SCAN": [{"eV_higher": 0.65, "net_spin_moment_mu_B": 0, "new_bonds_angstrom": {"O144–H209": 0.99, "O197–H210": 0.98}}, {"eV_higher": 0.72, "net_spin_moment_mu_B": 0, "new_bonds_angstrom": {"O107–H209": 0.99, "O196–H210": 0.98}}, {"eV_higher": 0.82, "net_spin_moment_mu_B": 0, "new_bonds_angstrom": {"O190–H210": 0.98, "O197–H209": 0.98}}]}, "charge +1": {"r²SCAN": [{"eV_higher": 1.71, "net_spin_moment_mu_B": 1, "new_bonds_angstrom": {"O144–H209": 0.99, "O197–H210": 0.98}}]}, "charge 0": {"r²SCAN": [{"eV_higher": 0.48, "net_spin_moment_mu_B": 0, "new_bonds_angstrom": {"Si89–H209": 1.49, "Si104–H210": 1.48}, "broken_bonds_angstrom": {"Si89–Si104": 3.49}}, {"eV_higher": 0.66, "net_spin_moment_mu_B": 0, "new_bonds_angstrom": {"Si89–H210": 1.49, "Si104–H209": 1.47}, "broken_bonds_angstrom": {"Si89–Si104": 3.17}}, {"eV_higher": 1.16, "net_spin_moment_mu_B": 0, "new_bonds_angstrom": {"Si90–Si97": 2.31, "O108–H210": 0.96, "O197–H209": 0.97}, "broken_bonds_angstrom": {"Si90–O108": 3.06, "Si97–O197": 2.73}}, {"eV_higher": 1.63, "net_spin_moment_mu_B": 0, "new_bonds_angstrom": {"Si104–H210": 1.47, "O196–H209": 0.97}, "broken_bonds_angstrom": {"Si104–O196": 2.83}}, {"eV_higher": 3.94, "net_spin_moment_mu_B": 0, "new_bonds_angstrom": {"O144–H209": 0.98, "O197–H210": 0.99}, "broken_bonds_angstrom": {"Si104–O144": 3.13}}]}}, "charges_tried_and_not_held_with_the_passivant": {"r²SCAN": {"+3": "a hole lay in the stack's own filled states, wholly or in part"}}, "run_times": ["r²SCAN relaxation in our DFT code, 39 runs (208 to 209 atoms): 54 to 753 s each on 16 vCPUs (AMD EPYC, AMD EPYC 9755, Intel Xeon).", "search of the defect's forms with the learned potential PET-MAD, 6 runs (208 to 210 atoms): 115 to 609 s each on 16 vCPUs (AMD EPYC, Intel Xeon).", "r²SCAN single point with a search for lower states in our DFT code, 7 runs (208 to 209 atoms): 113 to 633 s each on 16 vCPUs (AMD EPYC, AMD EPYC 9755, AMD EPYC 9R45, Intel Xeon).", "r²SCAN rough single points on the proposed forms in our DFT code, 13 runs (208 to 210 atoms): 68 to 283 s each on 16 vCPUs (AMD EPYC, AMD EPYC 9755, AMD EPYC 9R45, Intel Xeon, Intel Xeon 6975P-C).", "relaxations with a learned potential, and not DFT, 14 runs (208 to 210 atoms): 4 to 10 s each on one shared H100.", "HSE06 relaxation in our DFT code, 8 runs (208 to 209 atoms): 292 to 3,841 s each on 16 vCPUs (AMD EPYC, AMD EPYC 9755, Intel Xeon).", "HSE06 single point with a search for lower states in our DFT code (208 atoms): 31 s on one H200.", "HSE06 single point with a search for lower states in our DFT code, 6 runs (208 to 210 atoms): 33 to 46 s each on one H100.", "HISS single point with a search for lower states in our DFT code, 6 runs (208 to 210 atoms): 47 to 64 s each on one H100.", "TASK single point with a search for lower states in our DFT code, 5 runs (208 to 210 atoms): 12 to 17 s each on one H100.", "TASK single point with a search for lower states in our DFT code (208 atoms): 99 s on 16 vCPUs (AMD EPYC).", "r²SCAN relaxation in our DFT code, 28 runs (208 to 210 atoms): 11 to 58 s each on one H100.", "r²SCAN single point with a search for lower states in our DFT code, 6 runs (209 to 210 atoms): 11 to 40 s each on one H100.", "HSE06 relaxation in our DFT code, 4 runs (209 to 210 atoms): 15 to 27 s each on one H100.", "r²SCAN displacements of hydrogen in our DFT code (210 atoms): 741 s on 16 vCPUs (AMD EPYC 9755).", "HSE06 single point with a search for lower states in our DFT code, 3 runs (209 atoms): 529 to 1,059 s each on 32 vCPUs (AMD EPYC, Intel Xeon)."]}